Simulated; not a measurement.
{"formula": "NaCaPuBr6", "space_group": "P-31c", "property": "band gap", "method": {"name": "HSE06, without phonons or spin–orbit coupling", "program": "dft", "known_error": "We have no test on such magnets, and in our tests on four magnetic dioxides of actinides HSE06 missed the measured gap by 0.3 eV on average."}, "notes": ["The least direct gap is taken within one spin.", "Spin–orbit coupling, which is left out, splits a partly filled f shell, and may change this gap markedly.", "The remaining notes are on the crystal's structure and ground state.", "A partly filled 5f shell has several states in r²SCAN, and a calculation can end in one that is up to 0.1 eV per atom above the lowest, with another gap and another ranking of the magnetic orders.", "r²SCAN puts the filled 5f levels of plutonium too high and the empty ones too low, so the real gap may be much wider than r²SCAN's, as it was by 1.5 to 2 eV in our tests of three dioxides.", "r²SCAN+rVV10 can choose the wrong magnetic order, or give one to a crystal that really has none."], "caution": "The crystal's structure or ground state is in some doubt; see the notes after the results.", "structure": {"cell": {"a": 7.295, "c": 12.773}, "sites": [["Na", "2b", 0, 0, 0], ["Ca", "2c", "1/3", "2/3", 0.25], ["Pu", "2d", "2/3", "1/3", 0.25], ["Br", "12i", 0.0004, 0.3449, 0.6248]], "relaxed_in": "r²SCAN+rVV10", "starting_structure": "a calculated one from the Alexandria database"}, "values": {"band_gap_eV": 3.46, "gap_type": "indirect", "valence_top_at": "Γ", "conduction_bottom_at": "L", "least_direct_gap_eV": 3.5, "least_direct_gap_at": "Γ", "band_gap_with_spin_orbit_eV": null}, "ground_state": {"method": "r²SCAN+rVV10", "program": "dft", "energy_above_hull_meV_per_atom": 21, "band_gap_eV": 1.1, "band_gap_with_spin_orbit_eV": 0.95, "magnetic_order": "ferromagnetic", "kind_of_order_is_decided_in_this_method": false}, "notes_on_the_results": {"notes": ["Both edges belong to the majority spin.", "HSE06 with spin–orbit coupling isn't set up here for magnets. The change that the coupling makes in r²SCAN+rVV10 would leave a gap of 3.31 eV, but what it does to this partly filled shell there needn't hold in HSE06.", "The remaining notes are on the crystal's structure and ground state.", "The ground state's moments on plutonium are the spins alone, without the orbital moments that spin–orbit coupling brings. The real moments on plutonium, and their order, may be quite different, or they may vanish.", "The magnetic order is undecided, since the lowest states are too close to rank with confidence. The spins lie 7.3 Å or more apart and hardly couple, so they would be paramagnetic at all but the lowest temperatures.", "A distortion to a lower symmetry strains the crystal by up to 0.5%, which is averaged out in the structure that is given."]}, "run_times": {"this_property": ["HSE06 single point with band energies, 2 runs (18 atoms, 18 k-points, bands at 4 k-points, spin-polarised): 5.8 to 14 min each on 32 vCPUs (Intel Xeon).", "PBEsol+U single point, 2 runs (18 atoms, 4 k-points, spin-polarised): 20 to 52 s each on 4 vCPUs (Intel Xeon).", "PBEsol+U search for the lowest filling of the orbitals (18 atoms, 4 k-points, spin-polarised, light settings): 4.5 min on 4 vCPUs (Intel Xeon).", "Together these used 11 vCPU-hours."]}}